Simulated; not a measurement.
{"formula": "RhInGa3", "space_group": "P1", "property": "optical response and colour of a metal", "method": {"name": "r²SCAN", "program": "dft", "known_error": "In our tests on 21 metals, its reflectance near 633 nm missed the measured one by 4 percentage points in the median, but by 19 to 28 in copper, TiN and AuAl₂, and in an earlier test by 38 in VN."}, "notes": ["The spectrum is that of independent particles, without local fields or spin–orbit coupling. The free electrons' damping isn't calculated, but taken as 0.1 eV. The transitions between bands are smeared by 0.1 eV, and their lifetimes, which would smooth peaks and dips, are left out.", "A reflectance is a flat surface's at normal incidence, and the colour is that of its mirror reflection in daylight. They and ε are means over polarisations. The film is free-standing and has that mean ε, and the sunlight is AM1.5G. The sphere is far smaller than the wavelength, and a value for a range is a mean over photon energy.", "The lowest plasmon is taken as the first energy at which ε₁ rises through zero with an ε₂ under 2, or under 5 if that zero is sharp. The strongest peak of energy loss can lie far higher. Over 8 eV ε₁ often grazes zero, so the plasmon can be many eV wide, and another zero could have counted. Its energy hasn't been tested against measurement."], "structure": {"cell": {"a": 5.785, "b": 6.38, "c": 6.683, "alpha": 116.09, "beta": 90.83, "gamma": 115.36}, "sites": [["Rh", "1a", 0, 0, 0], ["Rh", "1a", 0.1441, 0.2821, 0.5037], ["In", "1a", 0.3588, 0.118, 0.738], ["In", "1a", 0.5042, 0.4248, 0.2612], ["Ga", "1a", 0.0495, 0.6182, 0.7666], ["Ga", "1a", 0.2005, 0.8709, 0.2434], ["Ga", "1a", 0.5643, 0.6539, 0.7641], ["Ga", "1a", 0.681, 0.9233, 0.2533], ["Ga", "1a", 0.8402, 0.1203, 0.7352], ["Ga", "1a", 0.9866, 0.4313, 0.2542]], "relaxed_in": "r²SCAN", "starting_structure": "a calculated one from the Alexandria database"}, "values": {"unscreened_plasma_energy_of_free_electrons_eV": 4.0, "least_unscreened_plasma_energy_over_polarisations_eV": 2.79, "polarisation_of_plasmon_and_onset": "in the direction in which the crystal conducts best", "lowest_plasmon_eV": 13.93, "interband_onset_eV": null, "reflectance_percent": {"450 nm": 58, "550 nm": 60, "633 nm": 62, "650 nm": 62}, "permittivity_at_633_nm": {"ε1": -5.4, "ε2": 24}, "interband_ε2": {"0.5 eV": 60, "0.75 eV": 46, "1 eV": 46, "1.25 eV": 41, "1.5 eV": 32, "2 eV": 23, "3 eV": 15, "5 eV": 6.5}, "plasmonic_quality_−ε1/ε2_at_633_nm": 0.22, "colour_CIELAB": {"L*": 82, "a*": 1, "b*": 2, "C*": 2}, "sunlight_absorbed_by_an_opaque_piece_percent": 37, "daylight_through_a_10_nm_film_percent": 20, "width_of_hyperbolic_range_eV": 0.0, "absorption_of_a_small_sphere_in_water_um2_per_um3": {"400 to 700 nm": 14, "700 to 1350 nm": 3.8}, "mean_interband_ε2_from_800_to_2500_nm": 44}, "ground_state": {"method": "r²SCAN", "program": "dft", "energy_above_hull_meV_per_atom": 60, "magnetic_order": "none"}, "notes_on_the_results": {"notes": ["The free electrons' plasma energy is 4.00 eV (5.0 at 4° from a, 3.9 at 25° from b and 2.8 at 16° from c). The plasmon is given for light polarised in the direction in which the crystal conducts best. With the transitions between bands, the lowest plasmon lies at 13.93 eV, where that polarisation's ε₁ rises through zero and ε₂, with the free electrons' part, is 0.52.", "For light polarised in the direction in which the crystal conducts best, the ε₂ of the transitions between bands is already over 1 at 0.3 eV, the lowest energy that is looked at, so no onset is given. A clear window, in which it stays under 1 just above the plasmon, is looked for only where the plasmon lies under 5 eV.", "At 633 nm, by axis, ε is −10 + 26i at 4° from b, −8.1 + 21i at 29° from a and 2.2 + 26i nearly perpendicular to the ab plane. Depending on the polarisation, the reflectance runs from 57 to 66%, a contrast of 9 points.", "The absorption of a small sphere of it in water has no strong, clear peak between 0.5 and 5 eV, but rises to 83 μm² per μm³ by 5 eV. The sphere's plasmon needs ε₁ near −3.5 and a small ε₂.", "From 0.42 eV to 2.23 eV, ε₁ is negative for one polarisation and positive for another. But to count as hyperbolic it has to be larger in size than ε₂ in both, and no such range is 0.05 eV wide. Within that stretch it comes nearest at 0.71 eV, where ε is −21 + 56i at 6° from a and 14 + 41i at 6° from c."]}, "run_times": {"this_property": ["r²SCAN single point with independent-particle optics (10 atoms, 392 k-points, 138 bands, k·p interpolation between the k-points): 2.4 min on 16 vCPUs (Intel Xeon)."]}}